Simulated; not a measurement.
{"formula": "Cu2MnTi3(PO4)6", "space_group": "P1", "property": "Bader charges", "method": {"name": "r²SCAN+U (U = 3 eV on Cu, 1.7 eV on Mn and 1.4 eV on Ti), with Bader's analysis of the density", "program": "our DFT code", "known_error": "In our tests on over 100 crystals, our DFT code's and VASP's mean charges of an element differed by 0.01 e in the median, and by about 0.3 e at most, in perchlorates, where our DFT code's match a calculation with all the electrons."}, "notes": ["Sites are numbered by element in the order of the structure's list, and are given only where an element's atoms differ by 0.05 e or more.", "A Bader charge is not an oxidation state: in a salt it's usually smaller, and in an alloy it also counts how the atoms share the space.", "Our own script averages the atoms' charges, and gives any maximum of the density on a bond between two like atoms of a non-metal or metalloid to those atoms.", "Electrons between the atoms, as in an electride, count as an atom's unless the density has a maximum there.", "The remaining notes are on the crystal's structure and ground state.", "r²SCAN+U can choose the wrong magnetic order, or give one to a crystal that really has none.", "With a U, an order of the d orbitals can distort a crystal far more than it really does."], "caution": "The crystal's structure or ground state is in some doubt; see the notes after the results.", "values": {"mean_charges_e": {"Cu": 1.1, "Mn": 1.99, "Ti": 2.5, "P": 3.91, "O": -1.46}, "charges_of_unlike_sites_e": {"Cu1": 1.23, "Cu2": 0.8, "Cu3": 1.19, "Cu4": 1.17, "O1": -1.46, "O2": -1.43, "O3": -1.46, "O4": -1.49, "O5": -1.44, "O6": -1.48, "O7": -1.48, "O8": -1.46, "O9": -1.49, "O10": -1.53, "O11": -1.46, "O12": -1.45, "O13": -1.45, "O14": -1.46, "O15": -1.48, "O16": -1.45, "O17": -1.45, "O18": -1.47, "O19": -1.46, "O20": -1.48, "O21": -1.45, "O22": -1.45, "O23": -1.45, "O24": -1.45, "O25": -1.46, "O26": -1.47, "O27": -1.46, "O28": -1.44, "O29": -1.49, "O30": -1.48, "O31": -1.49, "O32": -1.45, "O33": -1.44, "O34": -1.52, "O35": -1.47, "O36": -1.47, "O37": -1.45, "O38": -1.47, "O39": -1.47, "O40": -1.46, "O41": -1.45, "O42": -1.47, "O43": -1.46, "O44": -1.43, "O45": -1.47, "O46": -1.45, "O47": -1.47, "O48": -1.47}, "mean_basin_volumes_Å3": {"Cu": 12.7, "Mn": 7.8, "Ti": 6.7, "P": 2.8, "O": 15.2}}, "structure": {"cell": {"a": 8.531, "b": 8.549, "c": 14.603, "alpha": 74.3, "beta": 88.66, "gamma": 60.36}, "sites": [["Cu", "1a", 0, 0, 0], ["Cu", "1a", 0.1722, 0.6128, 0.7563], ["Cu", "1a", 0.4954, 0.9637, 0.5019], ["Cu", "1a", 0.7551, 0.491, 0.25], ["Mn", "1a", 0.4239, 0.1442, 0.2874], ["Mn", "1a", 0.9251, 0.1497, 0.7847], ["Ti", "1a", 0.0724, 0.8495, 0.2148], ["Ti", "1a", 0.1882, 0.6295, 0.5373], ["Ti", "1a", 0.3228, 0.3525, 0.9655], ["Ti", "1a", 0.5761, 0.8537, 0.7182], ["Ti", "1a", 0.6774, 0.6403, 0.0397], ["Ti", "1a", 0.8301, 0.3503, 0.4633], ["P", "1a", 0.0774, 0.5333, 0.1334], ["P", "1a", 0.1299, 0.0316, 0.3771], ["P", "1a", 0.175, 0.2376, 0.6212], ["P", "1a", 0.3328, 0.7527, 0.8846], ["P", "1a", 0.3677, 0.9636, 0.1249], ["P", "1a", 0.4223, 0.461, 0.3646], ["P", "1a", 0.5847, 0.5392, 0.6257], ["P", "1a", 0.637, 0.0326, 0.8824], ["P", "1a", 0.6671, 0.2433, 0.1265], ["P", "1a", 0.8369, 0.7409, 0.3821], ["P", "1a", 0.8726, 0.9638, 0.6255], ["P", "1a", 0.9168, 0.4601, 0.8731], ["O", "1a", 0.0335, 0.7685, 0.6258], ["O", "1a", 0.0426, 0.2924, 0.5326], ["O", "1a", 0.0576, 0.7277, 0.1224], ["O", "1a", 0.1001, 0.1967, 0.7135], ["O", "1a", 0.104, 0.9897, 0.2847], ["O", "1a", 0.1065, 0.4377, 0.8701], ["O", "1a", 0.1459, 0.8771, 0.4637], ["O", "1a", 0.151, 0.4834, 0.0424], ["O", "1a", 0.158, 0.9184, 0.8975], ["O", "1a", 0.1907, 0.386, 0.2238], ["O", "1a", 0.1962, 0.9464, 0.1162], ["O", "1a", 0.2121, 0.3972, 0.6165], ["O", "1a", 0.292, 0.6217, 0.2769], ["O", "1a", 0.3012, 0.0465, 0.3865], ["O", "1a", 0.3033, 0.5918, 0.8776], ["O", "1a", 0.3423, 0.1199, 0.0349], ["O", "1a", 0.3537, 0.5127, 0.4555], ["O", "1a", 0.3564, 0.062, 0.6148], ["O", "1a", 0.3863, 0.5871, 0.6196], ["O", "1a", 0.3979, 0.0029, 0.2157], ["O", "1a", 0.408, 0.8083, 0.7922], ["O", "1a", 0.4358, 0.2718, 0.3743], ["O", "1a", 0.4731, 0.2215, 0.8815], ["O", "1a", 0.4742, 0.6781, 0.971], ["O", "1a", 0.5292, 0.3101, 0.0391], ["O", "1a", 0.5328, 0.7711, 0.1284], ["O", "1a", 0.5845, 0.7224, 0.6227], ["O", "1a", 0.5998, 0.9942, 0.7908], ["O", "1a", 0.6056, 0.177, 0.2191], ["O", "1a", 0.6126, 0.4408, 0.3576], ["O", "1a", 0.6551, 0.8955, 0.3978], ["O", "1a", 0.663, 0.8695, 0.9691], ["O", "1a", 0.6643, 0.4949, 0.5336], ["O", "1a", 0.6914, 0.3815, 0.7145], ["O", "1a", 0.6921, 0.408, 0.1326], ["O", "1a", 0.7001, 0.9506, 0.6249], ["O", "1a", 0.7897, 0.6261, 0.7866], ["O", "1a", 0.8117, 0.0415, 0.8875], ["O", "1a", 0.8208, 0.5757, 0.3684], ["O", "1a", 0.8414, 0.1224, 0.5356], ["O", "1a", 0.8443, 0.4993, 0.9661], ["O", "1a", 0.8525, 0.081, 0.1128], ["O", "1a", 0.8821, 0.5618, 0.1376], ["O", "1a", 0.906, 0.811, 0.2901], ["O", "1a", 0.9223, 0.9926, 0.7168], ["O", "1a", 0.9256, 0.2762, 0.8747], ["O", "1a", 0.9607, 0.2237, 0.3697], ["O", "1a", 0.9787, 0.6686, 0.4676]], "relaxed_in": "r²SCAN+U (U = 3 eV on Cu, 1.7 eV on Mn and 1.4 eV on Ti)", "starting_structure": "a calculated one from the Materials Project"}, "ground_state": {"method": "r²SCAN+U", "program": "our DFT code", "energy_above_hull_meV_per_atom": 40, "magnetic_order": "ferrimagnetic", "kind_of_order_is_decided_in_this_method": false}, "notes_on_the_results": {"notes": ["The remaining notes are on the crystal's structure and ground state.", "The magnetic order is undecided, since the lowest states are too close to rank with confidence.", "The ground state's Fermi level lies about 0.2 eV above a gap of about 0.4 eV, with 3 electrons between them for every 72 atoms, and less than 0.1 eV below a gap of about 0.5 eV, with 2 holes between them for every 72 atoms.", "The crystal comes out as a metal with its U, which suits insulators: a U favours moments, and an order of charges or orbitals that would open a gap can be missed.", "Another order lies too close to the ground state for the kind of order to be decided.", "r²SCAN+U can leave a compound of trivalent Mn without a gap, and in another magnetic order, where the real one is an insulating antiferromagnet.", "The search for its ground state included starts in which octahedra of Mn had been given a Jahn–Teller distortion, and the lowest state came from those. Other distortions weren't searched for, so the crystal may be unstable against one.", "Its competing phases had fewer starts in their searches, so one with Mn may have a lower state too, which would raise the energy above the hull."]}, "run_times": {"this_property": ["Our DFT code, r²SCAN+U single point with Bader charges (72 atoms, 108 k-points, spin-polarised): 28 min on 32 vCPUs (Intel Xeon)."]}}